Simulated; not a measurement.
{"formula": "Ni3Mn2Nb(PO4)6", "space_group": "P1", "property": "relaxed structure and formation energy", "method": {"name": "r²SCAN+U (U = 2.4 eV on Ni and 1.7 eV on Mn)", "program": "dft", "known_error": "On oxides and halides with a U in our tests, it missed measured formation enthalpies by 0.03 eV per atom and volumes by 1% on average. Its competing phases and elements may have used any of our builds. Put on one zero, their energies agreed within 0.13 meV per atom in nine of ten, but about one magnetic run in fifty ended in another state."}, "notes": ["A learned potential took the relaxation's first steps, and DFT finished it. No distortion of lower symmetry was looked for, except any that an order of spins or orbitals brings, so the crystal may be unstable against one.", "The hull is built from a list of measured and predicted phases of these elements, in the same method. Most of those were relaxed by a learned potential and then loosely by DFT, which in a few left the potential's cell as it was.", "The energies of the metals with a U, and of O₂, F₂ and Cl₂, each have a shift that is fitted to measured formation enthalpies.", "A label such as Ni1 counts that element's sites, in the structure's order.", "In our tests on oxides, the gap in r²SCAN with a U missed measured ones by 0.5 eV on average, and was about as often too wide as too narrow.", "r²SCAN+U can choose the wrong magnetic order, or give one to a crystal that really has none.", "With a U, an order of the d orbitals can distort a crystal far more than it really does."], "caution": "Some of these results are doubtful; see the notes after them.", "values": {"formation_energy_eV_per_atom": -2.169, "energy_above_hull_meV_per_atom": 117, "band_gap_eV": 0.11, "gap_is_direct": false, "least_direct_gap_eV": 0.21, "density_g_per_cm3": 3.63, "volume_Å3_per_atom": 12.05, "magnetic_order": "ferromagnetic", "kind_of_order_is_decided_in_this_method": true, "net_moment_μB_per_formula_unit": 13.0, "dimensions_of_bonding": 3, "is_polar": true, "nearest_neighbours_Å": {"P–O": 1.49, "Nb–O": 1.89, "Ni–O": 1.91, "Mn–O": 1.97}, "neighbours": {"Ni1 and Ni3": "6 O at 1.91 to 2.17 Å [NiO₆ octahedron, uneven bonds, angles 72 to 107°]", "Ni2": "6 O at 1.94 to 2.22 Å [NiO₆ octahedron, uneven bonds, angles 72 to 105°]", "Mn1": "6 O at 1.99 to 2.35 Å [MnO₆ octahedron, uneven bonds, angles 72 to 108°]", "Mn2": "6 O (5 at 1.97 to 2.16 and 1 at 2.52 Å)", "Nb": "6 O at 1.89 to 2.14 Å [NbO₆ octahedron, uneven bonds, angles 72 to 100°]", "P1, P2, P3, P4, P5 and P6": "4 O at 1.49 to 1.62 Å", "O1, O4, O5, O8, O9, O13, O17, O21 and O24": "1 P at 1.49 to 1.50 Å and 1 Ni at 1.91 to 2.00 Å (P–O–Ni 144 to 157°)", "O2, O3, O6, O7, O11, O14, O18 and O22": "1 P at 1.53 to 1.57 Å, 1 Mn at 1.97 to 2.20 Å and 1 Ni at 2.02 to 2.22 Å", "O10": "1 P at 1.55 Å, 1 Ni at 1.93 Å (P–O–Ni 128°) and 1 Mn at 2.35 Å", "O12, O16 and O20": "1 P at 1.58 Å and 1 Nb at 1.89 to 1.90 Å (P–O–Nb 151 to 158°)", "O15 and O19": "1 P at 1.62 Å, 1 Mn at 2.04 to 2.07 Å and 1 Nb at 2.10 to 2.14 Å", "O23": "1 P at 1.59 Å, 1 Nb at 1.96 Å (P–O–Nb 134°) and 1 Mn at 2.52 Å"}, "shortest_distances_of_other_pairs_Å": {"Ni–Mn": 2.87, "Mn–Nb": 3.08}, "lowest_mixture_of_other_formulas": [{"formula": "Ni2P2O7", "space_group": "P2_1/c", "share_of_atoms": 0.458, "formation_energy_eV_per_atom": -2.1, "structure_is_from": "the Materials Project"}, {"formula": "MnPO4", "space_group": "P2_1/c", "share_of_atoms": 0.333, "formation_energy_eV_per_atom": -2.34, "structure_is_by_analogy": true}, {"formula": "NbO(PO4)", "space_group": "P2_1/c", "share_of_atoms": 0.194, "formation_energy_eV_per_atom": -2.8, "structure_is_from": "the Materials Project"}, {"formula": "O2", "share_of_atoms": 0.014}], "energy_above_that_mixture_meV_per_atom": 117}, "structure": {"cell": {"a": 8.283, "b": 8.288, "c": 8.584, "alpha": 118.1, "beta": 92.6, "gamma": 117.57}, "sites": [["Ni", "1a", 0, 0, 0], ["Ni", "1a", 0.216, 0.5783, 0.799], ["Ni", "1a", 0.4952, 0.0025, 0.4986], ["Mn", "1a", 0.3587, 0.2946, 0.6588], ["Mn", "1a", 0.8505, 0.2733, 0.1352], ["Nb", "1a", 0.7144, 0.5877, 0.3034], ["P", "1a", 0.1184, 0.8194, 0.623], ["P", "1a", 0.2914, 0.5034, 0.1098], ["P", "1a", 0.4111, 0.0736, 0.1851], ["P", "1a", 0.5992, 0.7809, 0.6933], ["P", "1a", 0.8137, 0.4978, 0.8988], ["P", "1a", 0.9017, 0.1007, 0.4042], ["O", "1a", 0.0467, 0.9363, 0.7635], ["O", "1a", 0.091, 0.3172, 0.0804], ["O", "1a", 0.1009, 0.2423, 0.5558], ["O", "1a", 0.181, 0.6954, 0.6596], ["O", "1a", 0.2587, 0.1121, 0.1432], ["O", "1a", 0.2734, 0.9976, 0.596], ["O", "1a", 0.3029, 0.4587, 0.9181], ["O", "1a", 0.3215, 0.7155, 0.257], ["O", "1a", 0.3936, 0.8706, 0.0377], ["O", "1a", 0.4214, 0.121, 0.3842], ["O", "1a", 0.4459, 0.5831, 0.6948], ["O", "1a", 0.4592, 0.4885, 0.1828], ["O", "1a", 0.5244, 0.8832, 0.6337], ["O", "1a", 0.6095, 0.3299, 0.7415], ["O", "1a", 0.6218, 0.2674, 0.2185], ["O", "1a", 0.6815, 0.6758, 0.5407], ["O", "1a", 0.7488, 0.1298, 0.4714], ["O", "1a", 0.753, 0.9575, 0.8873], ["O", "1a", 0.7882, 0.4471, 0.0604], ["O", "1a", 0.8362, 0.8574, 0.3246], ["O", "1a", 0.8561, 0.7226, 0.9802], ["O", "1a", 0.9221, 0.1403, 0.2449], ["O", "1a", 0.9599, 0.6437, 0.4197], ["O", "1a", 0.9634, 0.457, 0.8363]], "relaxed_in": "r²SCAN+U (U = 2.4 eV on Ni and 1.7 eV on Mn)", "before_relaxation": {"source": "a calculated one from the Materials Project", "space_group": "R3", "cell": {"a": 8.711, "c": 21.158}, "sites": [["Ni", "3a", 0, 0, 0], ["Ni", "3a", 0, 0, 0.2119], ["Ni", "3a", 0, 0, 0.4982], ["Mn", "3a", 0, 0, 0.3553], ["Mn", "3a", 0, 0, 0.8602], ["Nb", "3a", 0, 0, 0.7108], ["P", "9b", 0.0057, 0.7106, 0.1048], ["P", "9b", 0.0353, 0.3677, 0.2696], ["O", "9b", 0.0028, 0.8007, 0.1653], ["O", "9b", 0.0095, 0.1931, 0.6622], ["O", "9b", 0.0116, 0.83, 0.7755], ["O", "9b", 0.0216, 0.1864, 0.2813], ["O", "9b", 0.1345, 0.4625, 0.2101], ["O", "9b", 0.1344, 0.6667, 0.711], ["O", "9b", 0.1657, 0.4836, 0.5993], ["O", "9b", 0.1688, 0.6837, 0.0973]]}}, "notes_on_the_results": {"notes": ["The crystal's relaxation began in space group R3 with 36 atoms in the primitive cell, and didn't keep that symmetry.", "Through its 6 O, each Ni shares a face with 1 Mn, and corners with 6 P. Through its 6 O, Mn1 shares faces with 2 Ni, and corners with 6 P. Through its 6 O, Mn2 shares faces with 1 Ni and 1 Nb, and corners with 6 P. Through its 6 O, Nb shares a face with 1 Mn, and corners with 6 P. Through its 4 O, each P shares corners with 3 Ni, 2 Mn and 1 Nb.", "The formation energy is relative to Ni's fitted energy, Mn's fitted energy, bcc Nb, black P (measured enthalpies usually start from red P or else from white P, which lies higher) and O₂'s fitted energy.", "No other structure of this formula was found to lie lower.", "Occupations of the d shells' natural orbitals, out of 1 for each spin, with U = 1.7 eV on Mn and 2.4 eV on Ni: Ni1, majority 1.00 × 2, 0.99, 0.98, 0.95 and minority 1.00 × 2, 0.99, 0.14, 0.12; Ni2, majority 1.00 × 3, 0.99, 0.98 and minority 1.00 × 2, 0.99, 0.13, 0.11; Ni3, majority 1.00 × 3, 0.99, 0.84 and minority 1.00 × 2, 0.99, 0.18, 0.13; Mn1, majority 1.00 × 2, 0.99, 0.97, 0.55 and minority 0.18, 0.10, 0.06, 0.04 × 2. Other sites are left out.", "The electrons with a U may settle in several states, and this is the lowest that a search found in this cell. The orbitals with a U have less symmetry than the starting structure, and the atoms were free to follow.", "The band gap is indirect, from the zone-boundary point k = (0.5, 0, −0.5) to a point near k = (0.38, −0.32, 0.4). Both edges of the gap belong to the majority spin. The least direct gap within one spin lies at a point near k = (0.33, −0.27, 0.36). Here k is in the reciprocal axes of the conventional cell."]}, "run_times": {"relaxation_and_ground_state": ["The learned potential PET-OMat, first guess at the structure, which DFT may not use (36 atoms): 12 s on 4 vCPUs (Intel Xeon).", "r²SCAN+U single point, 118 runs (spin-polarised): from 18 s (36 atoms, 3×3×3 k-mesh) to 15 min (144 atoms, 40 k-points) on 16 vCPUs (AMD EPYC), summing to 2.8 h.", "r²SCAN+U search for the lowest filling of the orbitals, 2 runs (36 atoms, spin-polarised, light settings): 3.5 min (8 k-points) and 5.0 min (9 k-points) on 4 vCPUs (AMD EPYC).", "r²SCAN+U search for the lowest filling of the orbitals (72 atoms, 4 k-points, spin-polarised, light settings): 66 s on 16 vCPUs (AMD EPYC).", "r²SCAN+U relaxation, 18 runs (spin-polarised): from 93 s (36 atoms, 98 k-points, 9 steps) to 16 min (72 atoms, 60 k-points, 17 steps) on 16 vCPUs (AMD EPYC), summing to 85 min.", "r²SCAN+U single point, 17 runs (spin-polarised, light settings): from 41 s (36 atoms, 4×4×4 k-mesh) to 5.6 min (72 atoms, 32 k-points) on 16 vCPUs (AMD EPYC), summing to 38 min.", "r²SCAN+U relaxation, 2 runs (36 atoms, 98 k-points, spin-polarised): 10 min (8 steps) and 16 min (11 steps) on 16 vCPUs (AMD EPYC).", "r²SCAN+U relaxation, unconverged (36 atoms, 98 k-points, spin-polarised, 40 steps): 2.3 h on 16 vCPUs (AMD EPYC).", "r²SCAN+U single point with band energies, 3 runs (36 atoms, 5×5×5 k-mesh, spin-polarised): from 86 s (bands at 15 k-points) to 4.2 min (bands at 199 k-points) on 16 vCPUs (AMD EPYC), summing to 8.7 min.", "Together these used 125 vCPU-hours."]}}